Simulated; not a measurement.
{"formula": "SrMg2Sb2", "space_group": "P-3m1", "property": "point defect", "of": {"defect": "interstitial Sr"}, "method": {"name": "r²SCAN+rVV10 supercell at one k-point, searched from several starting structures in PBEsol, corrected for its size, and set against HSE06's band edges", "program": "VASP 6.6.1, with our DFT code for the band edges and the permittivity, and pydefect 0.10.1 for the correction"}, "notes": ["Charges from +2 to 0 were calculated, in a supercell of 50 atoms whose images lie 11.3 Å apart. There, at one mean-value k-point, away from Γ, VASP relaxed seven defect structures with PBEsol, and then, with r²SCAN+rVV10, the best at each charge that the defect held. A relaxation stops, often at its first step in the second functional, once it is predicted to gain under 4 meV more in the first or 8 meV in the second, and that gain is counted. One that runs out of steps may have up to 50 meV left. The size correction (after Kumagai and Oba) uses a static permittivity of 13.2 to 14.6 by axis.", "Only its likeliest places were calculated, so a lower one may have been missed. Only the nearest neighbours are listed, so longer bonds may be left out.", "The remaining notes are on the crystal's structure and ground state.", "The gap in r²SCAN+rVV10 is typically 20 to 30% too narrow, by our tests.", "With spin–orbit coupling a gap in r²SCAN+rVV10 is usually too narrow, so it needn't be nearer the real one than the gap without."], "caution": "Some of these results are doubtful; see the notes after them.", "values": {"host_band_gap_eV": 1.5, "stable_charges": [2, 1, 0], "further_charges_may_be_stable": true, "transition_levels": [{"charges": "+2/+1", "above_valence_band_eV": 1.41, "below_conduction_band_eV": 0.09, "kind": "shallow donor"}, {"charges": "+1/0", "above_valence_band_eV": 1.48, "below_conduction_band_eV": 0.02, "kind": "shallow donor"}], "formation_energy_with_fermi_level_at_valence_band_top_eV": {"+2": -0.28, "+1": 1.12, "0": 2.6}, "formation_energy_with_fermi_level_in_mid_gap_eV": 1.22, "growth_for_these_energies": {"favours_the_defect": "most", "chemical_potentials_from_elements_at_0_K_eV": {"Sr": -0.95}, "in_equilibrium_with": ["elemental Mg", "solid Sr₂MgSb₂ from OQMD"]}, "opposite_growth": {"chemical_potentials_from_elements_at_0_K_eV": {"Sr": -3.02}, "in_equilibrium_with": ["elemental Sb", "solid Mg₃Sb₂ from the Materials Project"], "adds_to_formation_energy_eV": 2.06}}, "structure": {"cell": {"a": 4.708, "c": 7.821}, "sites": [["Sr", "1a", 0, 0, 0], ["Mg", "2d", "1/3", "2/3", 0.3723], ["Sb", "2d", "1/3", "2/3", 0.7429]], "relaxed_in": "r²SCAN+rVV10", "starting_structure": "a measured one from the Crystallography Open Database"}, "ground_state": {"method": "r²SCAN+rVV10", "program": "our DFT code", "energy_above_hull_meV_per_atom": 0, "magnetic_order": "none"}, "notes_on_the_results": {"notes": ["Aligned by the mean electrostatic potential, HSE06's valence-band top lies 0.18 eV below r²SCAN+rVV10's, and its conduction-band bottom 0.04 eV above r²SCAN+rVV10's, whose gap is 1.28 eV with the supercell's settings. These values leave out spin–orbit coupling, which narrows the ground state's gap by 0.21 eV. Unless it is said below, a deep level stays put while those edges move, so its depth changes by that edge's shift.", "The level (+2/+1) is shallow: no deeper state of its electron was found by a search that began in PBEsol, and a hydrogen-like model with a calculated band mass of 0.32 free-electron masses binds it by roughly 0.093 eV. The level (+1/0) is shallow: no deeper state of its electron was found by a search that began in PBEsol, and a hydrogen-like model with a calculated band mass of 0.32 free-electron masses binds it by roughly 0.023 eV.", "At a charge of +2, it has 6 Mg at 3.16 Å, 6 Sb at 3.28 Å and 2 Sr at 3.99 Å.", "From its element at 0 K, whatever else that would form, it costs 0.95 eV less.", "No run was made at a negative charge, since the search stops where PBEsol shows no level of the defect's own for more electrons, so such a state isn't ruled out.", "With the Fermi level less than 0.14 eV above the valence-band top its energy is below zero, so it would form until it had pushed the Fermi level back."], "on_the_method": {"known_error": "This sort of defect wasn't checked systematically, but donors' levels deeper than 0.1 eV were 0.4 eV from measured ones on average, and anion vacancies' 0.6 eV; formation energies were 0.5 eV off for Schottky and Frenkel pairs, nearly all in halides, and a like calculation of neutral oxygen vacancies was 0.8 eV off."}}, "run_times": {"this_property": ["Our DFT code, r²SCAN single point, 2 runs (5 atoms): 5 s (75 k-points) and 7 s (288 k-points) on 4 vCPUs (AMD EPYC).", "Our DFT code, r²SCAN single point with band energies, 2 runs (5 atoms, 75 k-points): 6 s (bands at 22 k-points) and 9 s (bands at 68 k-points) on 4 vCPUs (AMD EPYC).", "Our DFT code, HSE06 single point with band energies (5 atoms, 144 k-points, bands at 1 k-point): 16 s on 16 vCPUs (AMD EPYC).", "Our DFT code, r²SCAN single point with band energies (5 atoms, 144 k-points, bands at 4 k-points): 3 s on 4 vCPUs (AMD EPYC).", "Our DFT code, r²SCAN DFPT Γ-point phonons, permittivity and Born charges with their ground state (5 atoms, 144 k-points, 405-point k-mesh for the density and further k-points of its own for the field's response): 48 s on 16 vCPUs (Intel Xeon).", "pydefect, finite-size charge corrections, 6 runs: 2 s each on 4 vCPUs (AMD EPYC), summing to 12 s.", "Its runs, timed or not, include those on the perfect crystal, and any on an element, but not those behind its hull of competing phases."]}}